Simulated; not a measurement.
{"formula": "LaCu10In", "space_group": "Pmmm", "property": "plasma frequency and Fermi velocity", "method": {"name": "r²SCAN", "program": "Our DFT code and BoltzTraP2 26.3.1", "known_error": "In our tests on 28 metals, its plasma frequencies missed the measured ones by 13% in the median and were mostly too high, most of all in the magnets Fe and FeSn, at 1.7 and 2.6 times the measured."}, "notes": ["BoltzTraP2 interpolated the bands from 1368 irreducible k-points. The sums over the Fermi surface are at 300 K, without spin–orbit coupling. The plasma frequency is Drude's, unscreened. All electrons are taken to have one mean free path λ, which isn't calculated. Correlations that make electrons heavier are left out."], "structure": {"cell": {"a": 4.1, "b": 4.957, "c": 8.643}, "sites": [["La", "1a", 0, 0, 0], ["Cu", "1d", 0.5, 0, 0.5], ["Cu", "1f", 0.5, 0.5, 0], ["Cu", "2q", 0, 0, 0.3473], ["Cu", "2r", 0, 0.5, 0.1891], ["Cu", "4v", 0.5, 0.25, 0.2544], ["In", "1g", 0, 0.5, 0.5]], "relaxed_in": "r²SCAN", "starting_structure": "a calculated one from the Alexandria database"}, "values": {"plasma_frequency_eV": 4.69, "rms_fermi_velocity_1e5_m_per_s": 5.58, "resistivity_times_mean_free_path_1e-16_ohm_m2": 13.8, "lowest_plasma_frequency_eV": 4.28, "highest_plasma_frequency_eV": 5.41, "resistivity_times_mean_free_path_along_best_axis_1e-16_ohm_m2": 10.9, "resistivity_times_mean_free_path_along_worst_axis_1e-16_ohm_m2": 15.9}, "ground_state": {"method": "r²SCAN", "program": "our DFT code", "energy_above_hull_meV_per_atom": 84, "magnetic_order": "none"}, "repeats": [{"of": "a sum over the Fermi surface", "report": ["Fermi surface at 300 K, on the structure that our DFT code relaxed, by BoltzTraP2 on VASP's bands in r²SCAN without spin–orbit coupling.", "The plasma frequency is 5.41 eV along a, 4.30 along b and 4.28 along c, with a root mean square of 4.70. The root-mean-square velocity is 5.60 × 10⁵ m/s. On its own k-mesh and at 300 K, this sum has 0.39 states per eV and atom at the Fermi level.", "With one mean free path for all electrons, the resistivity times that path is 10.9 × 10⁻¹⁶ Ω m² along a, 15.9 along c and 15.9 along b, with a harmonic mean of 13.8.", "Each run chooses its own uniform k-mesh, which here has 9,108 points, so part of any difference from another run may be the mesh's."], "run_times": {"this_calculation": ["BoltzTraP2, band interpolation and Boltzmann transport, 4 runs (12 atoms, 7 bands): from 4 s (90 irreducible k-points) to 11 s (1,368 irreducible k-points) on 4 vCPUs (AMD EPYC), summing to 27 s."]}}], "notes_on_the_results": {"notes": ["The plasma frequency is 5.41 eV along a, 4.30 along b and 4.28 along c, with a root mean square of 4.69. On their own k-mesh, these sums have 0.40 states per eV and atom at the Fermi level.", "The resistivity times λ is 10.9 × 10⁻¹⁶ Ω m² along a, 15.9 along c and 15.9 along b, with a harmonic mean of 13.8."]}, "run_times": {"this_property": ["Our DFT code, r²SCAN single point with band energies, 8 runs (12 atoms, 252 k-points): from 6 s (bands at 90 k-points) to 55 s (bands at 320 k-points) on 16 vCPUs, summing to 3.0 min.", "BoltzTraP2, band interpolation and Boltzmann transport, 4 runs (12 atoms, 7 bands): from 4 s (90 irreducible k-points) to 13 s (1,368 irreducible k-points) on 4 vCPUs (AMD EPYC), summing to 30 s.", "Together these used 50 vCPU-minutes."]}}